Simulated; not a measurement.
{"material": "amorphous Ti₇₀B₃₀", "nominal_atomic_percent": {"B": 30.0, "Ti": 70.0}, "how_its_cells_were_made": "The learned potential PET-MAD-S 1.6 cooled 6 melts of about 100 atoms (starting temperature 2700 to 3000 K) at 74 to 81 K/ps, with its pressure corrected to DFT's, to 45% of their starting temperature, and then to 300 K in a few ps. VASP, in r²SCAN at one k-point, without spin, then relaxed each glass's atoms and volume at 0 K. So fast a quench leaves more disorder than a real glass has, and the composition may really crystallise or unmix.", "cell": "Number 4 of 6. One cell's values scatter about the glass's.", "atoms_in_the_cell": {"B": 30, "Ti": 70}, "structure": {"method": "A learned potential's quench, relaxed in r²SCAN by VASP.", "cubic_cell_side_angstrom": 11.09, "positions_angstrom": {"B": [[4.61, 9.7, 3.46], [0.39, 7.44, 10.69], [2.73, 7.48, 8.41], [3.88, 5.28, 2.69], [8.56, 5.34, 9.59], [8.73, 1.57, 8.67], [4.48, 0.56, 7.45], [8.45, 8.56, 7.36], [9.6, 10.29, 3.72], [4.78, 2.14, 8.18], [4.7, 1.9, 3.62], [7.79, 4.53, 4.2], [10.15, 4.75, 9.09], [6.07, 10.84, 0.78], [10.28, 9.57, 2.26], [3.96, 4.09, 1.38], [8.61, 0.69, 3.78], [3.66, 7.09, 4.9], [6.01, 3.13, 7.42], [8.06, 8.79, 9.1], [9.11, 1.4, 0.86], [1.87, 3.69, 8.5], [0.5, 0.22, 8.41], [8.89, 1.61, 6.91], [8.55, 4.63, 5.7], [3.21, 0.27, 6.29], [5.45, 3.66, 0.54], [4.51, 8.02, 0.68], [2.43, 3.39, 1.01], [10.59, 2.24, 0.94]], "Ti": [[2.2, 10.94, 10.05], [7.37, 2.25, 5.16], [7.53, 4.47, 0.62], [8.29, 3.7, 7.74], [3.86, 4.9, 5.02], [3.44, 7.75, 2.7], [5.82, 6.36, 3.61], [1.67, 5.9, 3.87], [8.01, 6.93, 5.58], [7.77, 0.02, 10.16], [1.55, 4.17, 6.25], [2.62, 8.12, 10.64], [5.8, 3.78, 2.98], [10.16, 3.17, 5.16], [6.28, 4.84, 6.04], [6.31, 9.42, 7.56], [10.87, 2.39, 7.87], [3.13, 9.18, 5.25], [1.6, 1.69, 5.22], [4.42, 2.3, 5.85], [10.0, 5.8, 4.18], [4.91, 0.48, 9.81], [0.8, 9.58, 3.8], [5.24, 5.97, 0.99], [10.4, 5.47, 6.83], [0.83, 3.3, 10.44], [5.8, 9.03, 10.26], [6.2, 4.88, 9.37], [8.37, 10.62, 1.73], [9.47, 10.52, 7.99], [10.22, 0.5, 5.48], [10.19, 5.61, 0.2], [9.78, 7.21, 8.83], [0.28, 3.95, 2.25], [1.72, 7.09, 6.43], [5.25, 10.92, 5.44], [2.5, 1.62, 8.03], [1.09, 9.71, 1.05], [10.78, 0.88, 2.73], [3.09, 0.29, 3.62], [3.56, 9.58, 8.02], [7.93, 10.19, 5.36], [1.73, 1.3, 1.25], [10.57, 0.62, 10.41], [5.76, 8.37, 4.95], [6.93, 1.86, 1.09], [10.2, 8.55, 5.79], [2.82, 3.24, 3.2], [0.17, 7.4, 1.97], [6.42, 2.57, 9.69], [4.31, 1.79, 1.3], [9.19, 3.05, 10.35], [6.77, 0.98, 7.55], [8.68, 8.24, 3.26], [3.61, 3.55, 10.18], [6.18, 0.29, 3.1], [4.43, 6.67, 9.62], [6.19, 8.68, 2.01], [8.81, 2.89, 2.65], [7.74, 7.13, 10.91], [0.81, 8.82, 8.84], [7.07, 6.89, 8.16], [3.94, 4.33, 7.74], [4.48, 6.94, 6.96], [1.18, 10.36, 6.58], [1.29, 5.82, 9.06], [2.18, 5.63, 0.98], [9.71, 8.99, 10.99], [8.15, 5.84, 2.32], [3.92, 10.14, 1.25]]}}, "density": {"method": "The volume that VASP's r²SCAN gave after the learned potential's quench.", "known_error": "Against 31 measured amorphous metals it was 3% high on average, and its root-mean-square error in a change was 9%.", "g_per_cm3": 4.47}, "resistivity": {"method": "Calculated by the Kubo–Greenwood formula, in r²SCAN without spin, by our plane-wave PAW DFT code, at 500 eV on a shifted 3×3×3 mesh. The formula's delta function is broadened to a half-width of 0.1 eV at 1/e of its height. The conductivity is averaged over the axes. The structure is VASP's relaxed one, with no thermal motion, so the temperature enters only by the Fermi function. Spin–orbit coupling, localisation beyond the cell, and a real sample's impurities, voids and surfaces are left out.", "known_error": "It narrowly missed our bar on 93 measured amorphous metals with under 40% of Mn, Fe and Co. It was about 10% low on average, and the root-mean-square error of the logarithm was 26% (32% among films), against 53% for one constant. By a split made afterwards, the 71 that are based on transition metals give 21% against 28%, with 83% of clearly different pairs in the right order, where our bar is 85%. All ten that measure over 300 µΩ cm came out at 0.4 to 0.7 of that. Only one of the 93 held nitrogen, and none was a boride or phosphide of an early transition metal.", "cautions": ["Some of these results are doubtful; see the notes after them."], "at_300_k_microohm_cm": 223.0, "at_other_broadenings_microohm_cm": {"0.05 eV": 229.0, "0.2 eV": 206.0, "0.4 eV": 192.0}, "notes_on_the_results": {"cautions": ["In this cell, the program found no broadening at which the conductivity is level at 300 K.", "The ten checked alloys that were calculated at over 200 µΩ cm came out at 0.5 to 1.4 of their measured values, and mostly too low."]}}, "density_of_states": {"method": "Our sums over the same levels, in r²SCAN without spin, by our plane-wave PAW DFT code, each broadened by exp(−x²/s²) with s = 0.15 eV, and counting both spins.", "known_error": "It wasn't checked against measurements. A measured Sommerfeld coefficient is larger than the bare one, by the electrons' coupling to vibrations and spins.", "at_the_fermi_level_per_ev_and_atom": 0.83}, "run_times": ["r²SCAN ground state and Kubo–Greenwood sums in our DFT code (100 atoms): 173 s on 16 vCPUs (AMD EPYC)."]}